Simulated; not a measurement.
{"formula": "Ba12Pd5Au", "space_group": "C2/m", "property": "surface energy and work function", "of": {"face": "(0 0 1)", "terminations": ["3 Ba, with Pd2Au at 1.75 Å beneath it as cut", "3 Ba, with 3 Pd at 1.71 Å beneath it as cut"]}, "method": {"name": "r²SCAN+rVV10 on a slab", "program": "dft", "known_error": "In our r²SCAN tests, work functions were 0.2 eV too low on average and up to 0.7 (37 faces of 16 crystals), and five elements' mean surface energies within 21% of measurement; compounds' are untested."}, "notes": ["The surface stress is rough: in our test on one face of a metal, it went from 0.8 to 1.9 N/m with the mesh and the thickness.", "Layers, chains or molecules can stay where the learned potential left them, with forces under the limit, so the outer atoms' moves are unsure.", "The cut breaks no bond between nearest neighbours.", "The slab's two sides differ, so its energy and stress are their means, and any pair of numbers is in the order of the terminations.", "The slab is bare and stoichiometric. A learned potential (PET-OMat) chose its cut and starting positions, from which r²SCAN+rVV10 relaxed it, with its middle held. A reconstruction may have been missed, and no other thickness was tried.", "The values leave out spin–orbit coupling."], "caution": "Some of these results are doubtful; see the notes after them.", "structure": {"cell": {"a": 7.943, "b": 13.759, "c": 15.242, "beta": 79.96}, "sites": [["Ba", "4i", 0.1964, 0, 0.3837], ["Ba", "4i", 0.3723, 0, 0.8845], ["Ba", "8j", 0.1286, 0.1666, 0.1134], ["Ba", "8j", 0.2102, 0.3288, 0.3836], ["Pd", "2a", 0, 0, 0], ["Pd", "4g", 0, 0.3341, 0], ["Pd", "4h", 0, 0.1667, 0.5], ["Au", "2d", 0, 0.5, 0.5]], "relaxed_in": "r²SCAN+rVV10", "starting_structure": "a calculated one from the Alexandria database", "slab": {"atoms": 18, "thickness_A": 15.0, "surface_cell": {"a": 7.94, "b": 7.94, "gamma": 60.0}}}, "values": {"mean_surface_energy_J_per_m2": 0.27, "cleavage_energy_meV_per_A2": 34.0, "work_function_eV": [2.53, 2.5], "mean_tensile_surface_stress_averaged_over_directions_N_per_m": -0.1, "outer_atoms_move_out_from_slab_middle_A": [{"Ba": -0.05}, {"Ba": -0.04}]}, "ground_state": {"method": "r²SCAN+rVV10", "program": "dft", "energy_above_hull_meV_per_atom": 5, "magnetic_order": "none"}, "notes_on_the_results": {"notes": ["Those differ slightly, which adds to the error of any difference between the runs, and can by itself fail a check."]}, "run_times": {"this_property": ["The learned potential PET-OMat, first guess at the structure, which DFT may not use (18 atoms): 9 s on 4 vCPUs (AMD EPYC).", "The learned potential PET-OMat, screening and relaxations of candidate slabs (at most 112 atoms, 16 faces): 3.3 min on 16 vCPUs (Intel Xeon).", "r²SCAN+rVV10 relaxation in a fixed cell (18 atoms, 25 k-points, cell with vacuum, 4 steps): 3.8 min on 16 vCPUs (AMD EPYC).", "r²SCAN+rVV10 single point (18 atoms, 49 k-points, cell with vacuum): 67 s on 16 vCPUs (AMD EPYC).", "r²SCAN+rVV10 single point (18 atoms, 245 k-points): 33 s on 16 vCPUs (AMD EPYC).", "Together these used 2.3 vCPU-hours."]}}